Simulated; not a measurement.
{"formula": "Rh5Pd2Pt5", "space_group": "C2/m", "property": "relaxed structure and formation energy", "method": {"name": "r²SCAN", "program": "dft", "known_error": "On alloys and other crystals with few anions or none in our tests, it missed measured formation enthalpies by 0.05 eV per atom and volumes by 1.5% on average. Its competing phases and elements may have used any of our builds. Put on one zero, their energies agreed within 0.13 meV per atom in nine of ten, but about one magnetic run in fifty ended in another state."}, "notes": ["A learned potential took the relaxation's first steps, and DFT finished it. No distortion of lower symmetry was looked for, except any that an order of spins or orbitals brings, so the crystal may be unstable against one.", "The values with spin–orbit coupling rest on a further run, with no atom moved and the spins started along c. All the others leave it out.", "The hull is built from a list of measured and predicted phases of these elements, in the same method. Most of those were relaxed by a learned potential and then loosely by DFT, which in a few left the potential's cell as it was.", "In our tests the cohesive energies of 22 transition metals missed by 0.4 eV per atom on average, and a compound carries its elements' errors in proportion.", "The states at the Fermi level are averaged over about 0.1 eV.", "A label such as Rh1 counts that element's sites, in the structure's order.", "The formation energy is relative to fcc Rh, fcc Pd (ferromagnetic in r²SCAN, unlike the real metal; the moments lower that metal by about 10 meV per Pd atom) and fcc Pt.", "Our list of phases has no other structure of this formula, so none was compared.", "The magnetic orders were compared without spin–orbit coupling, which is strong on Rh, and can change which is lowest.", "r²SCAN can give a metal moments that are too large, or that the real one lacks, and can choose the wrong order."], "values": {"formation_energy_eV_per_atom": 0.002, "energy_above_hull_meV_per_atom": 33, "cohesive_energy_eV_per_atom": 5.31, "band_gap_eV": 0.0, "states_at_fermi_level_per_eV_per_atom": 1.38, "unenhanced_sommerfeld_coefficient_mJ_per_K2_per_mol_of_atoms": 3.25, "density_g_per_cm3": 16.06, "volume_Å3_per_atom": 14.67, "magnetic_order": "ferromagnetic", "kind_of_order_is_decided_in_this_method": true, "net_moment_μB_per_formula_unit": 6.86, "formation_energy_with_spin_orbit_eV_per_atom": -0.001, "band_gap_with_spin_orbit_eV": 0.0, "states_at_fermi_level_with_spin_orbit_per_eV_per_atom": 1.39, "dimensions_of_bonding": 3, "is_polar": false, "nearest_neighbours_Å": {"Pd–Pt": 2.72, "Rh–Pt": 2.73}, "neighbours": {"Rh1": "6 Pt (4 at 2.74 and 2 at 2.77 Å), 2 Rh at 2.75 Å and 4 Pd at 2.76 Å [cuboctahedron]", "Rh2": "7 Pt at 2.74 to 2.78 Å, 2 Pd at 2.74 Å and 3 Rh (2 at 2.74 and 1 at 2.75 Å) [cuboctahedron]", "Rh3": "5 Pt (3 at 2.73 and 2 at 2.76 Å), 3 Pd at 2.74 Å and 4 Rh at 2.74 Å [cuboctahedron]", "Pd": "5 Pt at 2.72 to 2.77 Å and 7 Rh (5 at 2.74 and 2 at 2.76 Å) [cuboctahedron]", "Pt1": "2 Pd at 2.72 Å, 2 Pt at 2.73 Å and 8 Rh (4 at 2.74 and 4 at 2.76 Å) [cuboctahedron]", "Pt2": "6 Rh (3 at 2.73, 2 at 2.75 and 1 at 2.77 Å), 4 Pt (1 at 2.73 and 3 at 2.76 Å) and 2 Pd at 2.77 Å [cuboctahedron]", "Pt3": "2 Pd at 2.73 and 2.75 Å, 5 Rh (2 at 2.74, 2 at 2.76 and 1 at 2.78 Å) and 5 Pt (3 at 2.76 and 2 at 2.78 Å) [cuboctahedron]"}, "shortest_distances_of_other_pairs_Å": {"Pd–Pd": 3.89}, "lowest_mixture_of_other_formulas": [{"formula": "PdPt", "space_group": "R-3m", "share_of_atoms": 0.333, "formation_energy_eV_per_atom": -0.04, "structure_is_from": "the Materials Project"}, {"formula": "RhPt", "space_group": "I4_1/amd", "share_of_atoms": 0.333, "formation_energy_eV_per_atom": -0.029, "structure_is_from": "Alexandria"}, {"formula": "Rh3Pt", "space_group": "I4/mmm", "share_of_atoms": 0.333, "formation_energy_eV_per_atom": -0.023, "structure_is_from": "the Materials Project"}], "energy_above_that_mixture_meV_per_atom": 33}, "structure": {"cell": {"a": 11.668, "b": 3.892, "c": 8.669, "beta": 116.56}, "sites": [["Rh", "2a", 0, 0, 0], ["Rh", "4i", 0.0824, 0, 0.7479], ["Rh", "4i", 0.1675, 0, 0.5], ["Pd", "4i", 0.4173, 0, 0.748], ["Pt", "2d", 0, 0.5, 0.5], ["Pt", "4i", 0.2513, 0, 0.2523], ["Pt", "4i", 0.3352, 0, 0.0003]], "relaxed_in": "r²SCAN", "before_relaxation": {"source": "a calculated one from the Alexandria database", "space_group": "C2/m", "cell": {"a": 11.756, "b": 3.9, "c": 8.764, "beta": 116.61}, "sites": [["Rh", "2a", 0, 0, 0], ["Rh", "4i", 0.0824, 0, 0.7469], ["Rh", "4i", 0.1659, 0, 0.4994], ["Pd", "4i", 0.4168, 0, 0.7488], ["Pt", "2d", 0, 0.5, 0.5], ["Pt", "4i", 0.2504, 0, 0.2529], ["Pt", "4i", 0.3339, 0, 0.0001]]}}, "run_times": {"relaxation_and_ground_state": ["The learned potential PET-MAD, first guess at the structure, which DFT may not use (12 atoms): 16 s on 4 vCPUs (AMD EPYC).", "r²SCAN single point, 2 runs (12 atoms): 35 s (240 k-points, light settings) and 36 s (60 k-points, spin-polarised) on 4 vCPUs (Intel Xeon).", "r²SCAN single point, 14 runs (12 atoms): from 7 s to 44 s (both of those: 240 k-points, spin-polarised, light settings) on 16 vCPUs, summing to 5.0 min.", "r²SCAN relaxation, 2 runs (12 atoms, 240 k-points, 5 steps): 7 s and 15 s (spin-polarised) on 16 vCPUs (AMD EPYC).", "r²SCAN single point (12 atoms, 240 k-points, spin-polarised, light settings): 59 s on 16 vCPUs (Intel Xeon).", "r²SCAN single point with band energies (12 atoms, 525 k-points, bands at 314 k-points, spin-polarised): 2.4 min on 16 vCPUs (Intel Xeon).", "r²SCAN single point with density of states (12 atoms, 108 k-points, 864-point k-mesh for the density of states, spin-polarised): 35 s on 16 vCPUs (Intel Xeon).", "r²SCAN+SOC single point with density of states (12 atoms, 108 k-points, 864-point k-mesh for the density of states): 3.4 min on 16 vCPUs (Intel Xeon).", "Together these used 3.5 vCPU-hours."]}}